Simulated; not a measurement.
{"formula": "Na4Ga3Ge3O12I", "space_group": "P-43n", "property": "orbital make-up of the electronic states", "method": {"name": "r²SCAN, with Löwdin's projections of the states", "program": "our DFT code", "known_error": "In our tests on 61 crystals, our DFT code and VASP agreed within 0.05 eV on a centre and 1 point on a share nine times in ten, but another choice of orbitals often changes a share by 10 to 60% of itself, and typically moves a centre by 0.1 eV, or by 0.3 for an early metal's d and 0.7 for a metal's p."}, "notes": ["Our DFT code projects the states on free atoms' orbitals, made orthogonal by Löwdin's method, and our own script averages over energy, so counts and shares are approximate.", "A shell's centre is the mean energy of the middle 80% of its filled states, over all its element's atoms, and its marks are the means around their 10% and 90% points. Its count includes its share of the bonds, so a formally empty shell has one too.", "What a shell has below the lowest energy that is counted, as in the 2s bands of N, O and F, is left out, so its count can be short.", "Energies are from the valence-band top, and states are counted down to −12 eV, or −17 for Ga 4s and Ge 4s. A shell may have gaps between its marks, so its centre is a mean and needn't be a level. Weight in a distant band can pull a mark far out, and the centre too.", "The shares of the highest filled and the lowest empty state are means over any states that are degenerate with them. Those within 0.3 eV can differ, since a flatter band nearby can outweigh that state.", "These states are calculated without spin–orbit coupling, which would split I 5p.", "The remaining notes are on the crystal's structure and ground state.", "The gap in r²SCAN is typically 20 to 30% too narrow, by our tests.", "With spin–orbit coupling a gap in r²SCAN is usually too narrow, so it needn't be nearer the real one than the gap without."], "caution": "Some of these results are doubtful; see the notes after them.", "structure": {"cell": {"a": 9.261}, "sites": [["Na", "8e", 0.1888, 0.1888, 0.1888], ["Ga", "6c", 0.25, 0.5, 0], ["Ge", "6d", 0.25, 0, 0.5], ["O", "24i", 0.0729, 0.3584, 0.6484], ["I", "2a", 0, 0, 0]], "relaxed_in": "r²SCAN", "starting_structure": "a calculated one from the Materials Cloud three-dimensional crystals database, as copied in the data set Massive Atomic Diversity"}, "values": {"filled_shells": {"Ga 4s": {"electrons_per_atom": 0.5, "centre_eV": -6.09, "lower_mark_eV": -7.8, "upper_mark_eV": -3.5}, "Ga 4p": {"electrons_per_atom": 0.8, "centre_eV": -3.49, "lower_mark_eV": -5.6, "upper_mark_eV": -1.7}, "Ge 4s": {"electrons_per_atom": 0.5, "centre_eV": -7.2, "lower_mark_eV": -9.1, "upper_mark_eV": -5.1}, "Ge 4p": {"electrons_per_atom": 1.0, "centre_eV": -3.91, "lower_mark_eV": -5.4, "upper_mark_eV": -2.1}, "O 2p": {"electrons_per_atom": 5.1, "centre_eV": -2.28, "lower_mark_eV": -5.5, "upper_mark_eV": -1.0}, "I 5p": {"electrons_per_atom": 5.7, "centre_eV": -0.03, "lower_mark_eV": -0.1, "upper_mark_eV": 0.0}}, "shares_within_0.3_eV_of_the_valence_band_top_percent": {"I 5p": 91, "O 2p": 5, "the rest": 4}, "shares_within_0.3_eV_of_the_conduction_band_bottom_percent": {"Ga 4s": 15, "Ge 4s": 13, "O 2p": 10, "Ga 4p": 1, "I 5p": 1, "the rest": 61}, "shares_of_the_highest_filled_state_percent": {"I 5p": 93, "O 2p": 5, "the rest": 2}, "shares_of_the_lowest_empty_state_percent": {"Ga 4s": 15, "Ge 4s": 12, "O 2p": 8, "the rest": 65}}, "ground_state": {"method": "r²SCAN", "program": "our DFT code", "energy_above_hull_meV_per_atom": 0, "magnetic_order": "none"}, "notes_on_the_results": {"notes": ["The rest of the states lies in shells that aren't named, such as most elements' outer s, or in no orbital, as between the atoms. At the conduction-band bottom it is so large that the named shells are a poor description. Most metals' empty p shells aren't projected on, so their neighbours' counts and shares take in part of that weight.", "The remaining notes are on the crystal's structure and ground state.", "The ground state's band edges weren't searched for again with spin–orbit coupling, so its gap with that may be too wide."]}, "run_times": {"this_property": ["Our DFT code, r²SCAN single point with density of states (46 atoms, 3×3×3 k-mesh, 6×6×6 k-mesh for the density of states): 70 s on 16 vCPUs (AMD EPYC)."]}}